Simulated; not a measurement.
{"formula": "Gd3ScO6", "space_group": "R-3", "property": "lattice thermal conductivity", "of": {"temperature_K": 600}, "method": {"name": "the phonons' Boltzmann equation with three-phonon, four-phonon and isotope scattering but none by spins, and wave-like tunnelling between branches, on forces from r²SCAN", "program": "The DFT code, phono3py 4.13 and FourPhonon 1.3, with our own scripts for the force constants", "known_error": "In our test of r²SCAN near 300 K on 44 crystals that are bonded in three dimensions, it lay typically 13% above single crystals' measured values and 50% above polycrystals', and one in ten was off by a factor of 2. None of those was a metal or a magnet, or held hydrogen."}, "notes": ["Gd and Sc are ordered here on sites with like surroundings, over which a real sample may mix them at random. The conductivity is the ordered model's. Scattering by disorder is left out, so the disordered alloy's may be several times lower, above all where it mixes unlike masses.", "The conductivity is a mean over directions, for the perfect lattice as it is at 0 K, whether or not that survives to this temperature.", "The force constants were fitted to the forces in 70 randomly displaced supercells, with Born charges found by perturbation theory with PBEsol, on the crystal as relaxed in that.", "The forces are those of the antiferromagnetic state that was calculated, at 0 K. Heat that the spins carry is left out, and so is their scattering of phonons. That scattering would lower the lattice's part, above all where the spins are disordered. In our test at 300 K, MnF₂, MnO and MnTe, and NiO and Fe₂O₃ with a U, came out at 0.7 to 1.4 times their measured conductivities, but Cr₂O₃ at 3.4 times.", "The strongest bonds set the cubic forces' share, which says little of a loosely held atom.", "The carriers' medians are weighted by the heat that each mode carries, and that of the free path needn't be the product of the other two. These medians follow whichever modes still carry the heat, so more scattering can raise them.", "Branches are counted from the lowest at each wavevector.", "The phonons' mesh has 375 wavevectors, and a listed mode's share of the heat is that of all its equivalent wavevectors together. The modes nearest Γ also stand for the longer waves that the mesh misses, so their shares, and those of the lowest frequencies, depend on the mesh.", "Tunnelling between branches is in the conductivity, and is left out of the shares of the heat and of the medians. Tunnelling isn't calculated again for any figure in grains, with one isotope or without four-phonon scattering.", "The grains' walls are taken to scatter every phonon.", "The heat capacity and the diffusivity too are the vibrations' alone.", "Wavevectors q are in the reciprocal axes of the conventional cell.", "The remaining notes are on the crystal's structure and ground state.", "The gap in r²SCAN is typically 20 to 30% too narrow, by our tests.", "r²SCAN can choose the wrong magnetic order, or give one to a crystal that really has none."], "values": {"conductivity_W_per_m_K": 4.8, "conductivity_by_axis_W_per_m_K": {"a": 5.0, "b": 5.0, "c": 4.3}, "isotopically_pure_conductivity_W_per_m_K": 4.8, "conductivity_in_100_nm_grains_W_per_m_K": 3.1, "lattice_thermal_diffusivity_mm2_per_s": 1.8, "isochoric_heat_capacity_MJ_per_m3_K": 2.67, "heat_carriers": {"median_free_path_nm": 56, "median_speed_km_per_s": 2.9, "median_lifetime_ps": 17, "percent_of_heat_capacity_that_carries_half_the_heat": 0.44}, "frequency_below_which_heat_is_carried_cm-1": {"50%": 52, "90%": 111}, "percent_of_heat_by_frequency_cm-1": {"0 to 20": 5, "20 to 40": 26, "40 to 60": 34, "60 to 80": 14, "80 to 100": 8, "100 to 120": 3, "120 to 140": 3, "140 to 160": 2, "over 160": 4}, "percent_of_heat_by_branch": {"1": 27, "2": 31, "3": 24, "4": 3, "5": 3, "6": 1, "7 to 60": 11}, "modes_that_carry_the_most_heat": [{"branch": 3, "at": "q = (1/5, 0, 0)", "equivalent_wavevectors": 6, "frequency_cm-1": 48, "speed_km_per_s": 5.8, "lifetime_ps": 22, "percent_of_heat": 7.5}, {"branch": 2, "at": "q = (1/5, 0, 0)", "equivalent_wavevectors": 6, "frequency_cm-1": 27, "speed_km_per_s": 3.3, "lifetime_ps": 50, "percent_of_heat": 5.7}, {"branch": 3, "at": "q = (0, 1/5, 1/5)", "equivalent_wavevectors": 6, "frequency_cm-1": 58, "speed_km_per_s": 5.5, "lifetime_ps": 18, "percent_of_heat": 4.6}, {"branch": 1, "at": "q = (1/5, 0, 0)", "equivalent_wavevectors": 6, "frequency_cm-1": 22, "speed_km_per_s": 2.7, "lifetime_ps": 58, "percent_of_heat": 4.4}, {"branch": 3, "at": "q = (1/5, 0, 1/5)", "equivalent_wavevectors": 6, "frequency_cm-1": 57, "speed_km_per_s": 5.5, "lifetime_ps": 14, "percent_of_heat": 3.5}, {"branch": 2, "at": "q = (1/5, 0, 1/5)", "equivalent_wavevectors": 6, "frequency_cm-1": 33, "speed_km_per_s": 3.2, "lifetime_ps": 37, "percent_of_heat": 3.2}, {"branch": 1, "at": "q = (0, 0, 1/5)", "equivalent_wavevectors": 2, "frequency_cm-1": 17, "speed_km_per_s": 2.9, "lifetime_ps": 120, "percent_of_heat": 2.6}, {"branch": 2, "at": "q = (0, 0, 1/5)", "equivalent_wavevectors": 2, "frequency_cm-1": 17, "speed_km_per_s": 2.9, "lifetime_ps": 120, "percent_of_heat": 2.6}], "heat_capacity_weighted_anharmonic_linewidth_percent_of_frequency": 3.8, "cubic_forces_at_classical_thermal_displacements_percent_of_harmonic": 20, "four_phonon_percent_of_heat_carrying_phonons_scattering": 5, "tunnelling_percent_of_conductivity": 11}, "structure": {"cell": {"a": 9.583, "c": 11.069}, "sites": [["Gd", "18f", 0.0408, 0.2669, 0.2057], ["Sc", "3a", 0, 0, 0], ["Sc", "3b", 0, 0, 0.5], ["O", "18f", 0.0277, 0.1845, 0.8814], ["O", "18f", 0.0281, 0.2074, 0.404]], "relaxed_in": "r²SCAN", "starting_structure": "a guess, made by putting other elements into another crystal's structure, and relaxing or resizing it with learned potentials"}, "ground_state": {"method": "r²SCAN", "program": "dft", "energy_above_hull_meV_per_atom": 0, "magnetic_order": "antiferromagnetic"}, "notes_on_the_results": {"notes": ["The conductivity would be 5% higher without four-phonon scattering, and unchanged in the relaxation-time approximation.", "Our own correction for the longest sound waves, which phono3py's mesh samples poorly, gives 16% of the conductivity.", "A separate calculation of its harmonic spectrum, by frozen waves, found no imaginary mode at its own wavevectors."]}, "run_times": {"this_property": ["Drawing of randomly displaced supercells: 2 s on 4 vCPUs (Intel Xeon).", "r²SCAN single point, 74 runs (spin-polarised): from 15 s (60 atoms, 4 k-points) to 97 s (100 atoms, 2×2×2 k-mesh) on 16 vCPUs (AMD EPYC), summing to 46 min.", "PBEsol single point (20 atoms, 32 k-points, spin-polarised): 11 s on 4 vCPUs (AMD EPYC).", "PBEsol single point (20 atoms, 128 k-points, spin-polarised): 18 s on 16 vCPUs (AMD EPYC).", "PBEsol relaxation (20 atoms, 32 k-points, spin-polarised, 6 steps): 10 s on 16 vCPUs (AMD EPYC).", "PBEsol single point with band energies, 3 runs (20 atoms, 128 k-points, spin-polarised): from 17 s (bands at 7 k-points) to 38 s (bands at 55 k-points) on 16 vCPUs (AMD EPYC), summing to 75 s.", "PBEsol DFPT permittivity and Born charges with their ground state (20 atoms, 54 k-points, spin-polarised): 3.0 min on 16 vCPUs (AMD EPYC).", "phono3py and FourPhonon, phonon Boltzmann transport with three-phonon scattering and randomly sampled four-phonon processes, after a fit of force constants to given forces (20 atoms, 375 three-phonon q-points): 5.4 min on 16 vCPUs (Intel Xeon).", "Together these used 15 vCPU-hours."]}}